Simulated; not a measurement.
{"formula": "SrTiO3", "space_group": "I4/mcm", "property": "refractive index and optical absorption", "method": {"name": "r²SCAN by independent particles, moved to HSE06's gap, without excitons, local fields, phonons or spin–orbit coupling", "program": "dft", "known_error": "In our tests on 54 crystals with direct gaps over 1.2 eV, it missed the refractive index measured below the gap by 3% on average, while Abbe numbers were about a quarter too high, and absorption near the edge was often only half the measured."}, "notes": ["The onsets share the error of HSE06's gap. In our tests on 25 oxides of early transition metals to which it gave 2 to 4 eV, HSE06 missed the measured gap, mostly an edge of absorption, by 0.4 eV on average, and was usually too wide.", "The remaining notes are on the crystal's structure and ground state.", "The gap in r²SCAN is typically 20 to 30% too narrow, by our tests."], "structure": {"cell": {"a": 5.518, "c": 7.827}, "sites": [["Sr", "4b", 0, 0.5, 0.25], ["Ti", "4c", 0, 0, 0], ["O", "4a", 0, 0, 0.25], ["O", "8h", 0.2333, 0.7333, 0]], "relaxed_in": "r²SCAN", "starting_structure": "a calculated one from the Open Quantum Materials Database"}, "values": {"refractive_index_at_long_wavelengths": 2.23, "electronic_permittivity": 4.97, "refractive_index_at_589_nm": 2.32, "birefringence_at_long_wavelengths": 0.001, "birefringence_at_589_nm": 0.001, "abbe_number": 18, "onset_of_direct_absorption_at_1_per_μm_eV": 3.72, "onset_above_band_gap_eV": 0.34, "onset_of_direct_absorption_at_10_per_μm_eV": 4.04, "direct_absorption_at_589_nm_per_μm": 0, "efficiency_of_an_ideal_solar_cell_0.5_μm_thick_by_direct_absorption_percent": 0.6}, "measured": ["The measured electronic permittivity is 5.1, for light of 0.9 eV, at 300 K, by ellipsometry, on a single crystal, for the crystal whose published structure has space group Pm-3m (Rössle et al., arXiv:1309.1245, 2013).", "The measured refractive index is 2.264, for light of 2,000 nm, by minimum deviation in a prism, on a single crystal, for the crystal whose published structure has space group Pm-3m (Bond, Journal of Applied Physics, 1965).", "An index that is measured with visible or near-infrared light lies above its long-wavelength limit, and the more so the nearer the light is to the gap.", "Measured on SrTiO3 (perovskite, Pm-3m): electronic permittivity 5.2.", "Measured on SrTiO3 (Pm-3m): electronic permittivity 6.1 (from refractive index squared).", "Measured on SrTiO3 (Pm-3m): electronic permittivity 6.2 (square of refractive index).", "Measured on SrTiO3 (phase not stated): refractive index 2.38 (4.2 to 300 K).", "Measured on SrTiO3 (Pm-3m): refractive index 2.409 (single crystal, at 589 nm).", "Measured on SrTiO3 (Pm-3m): refractive index 2.49.", "Measured on SrTiO3 (phase not stated): size of the birefringence 0.001 (single crystal, 99% 18O-substituted, ferroelectric, approximate low-temperature maximum, zero field, rotating analyzer).", "Measured on SrTiO3 (phase not stated): size of the birefringence 0.0024 (single crystal, fully 18O-substituted, approximate low-temperature maximum, under 1.40 kV/cm along [110], rotating analyzer)."], "ground_state": {"method": "r²SCAN", "program": "dft", "energy_above_hull_meV_per_atom": 0, "magnetic_order": "none"}, "notes_on_the_results": {"notes": ["Every transition is moved up by 1.08 eV, which makes the least direct gap 3.39 eV, as in HSE06. That is also its band gap.", "The transition across r²SCAN's least direct gap, at Γ, is forbidden or nearly so: its Kane energy 2|p|²/m is under 0.01 eV. The first transition at that point whose mean Kane energy is 1 eV or more lies 0.34 eV higher.", "Direct absorption that is under 1 per μm, but can still matter in a thick piece, begins at the least direct gap of 3.39 eV.", "The polarisations' onsets lie close together: their spread, from where one reaches 1 per μm to where all do, is 0.02 eV.", "Up to 10 eV, the mean ε₂, smoothed, has a peak of 8.7 at 5.8 eV.", "The remaining notes are on the crystal's structure and ground state.", "The crystal's relaxation began in space group Cmcm with 20 atoms in the primitive cell, and ended within 0.03 Å of the higher symmetry of space group I4/mcm."]}, "run_times": {"this_property": ["HSE06 single point with band energies (10 atoms, 75 k-points, bands at 3 k-points): 18 s on 16 vCPUs (AMD EPYC).", "r²SCAN single point with independent-particle optics, 2 runs (10 atoms, 5×5×5 k-mesh): 5 s (1 k-point for the optics, 35 empty bands) and 85 s (48 empty bands) on 4 vCPUs (AMD EPYC).", "Together these used 11 vCPU-minutes."]}}